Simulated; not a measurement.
{"formula": "Y2ScIn", "space_group": "P4/mmm", "property": "relaxed structure and formation energy", "method": {"name": "r²SCAN", "program": "dft", "known_error": "On alloys and other crystals with few anions or none in our tests, it missed measured formation enthalpies by 0.05 eV per atom and volumes by 1.5% on average. Its competing phases and elements may have used any of our builds. Put on one zero, their energies agreed within 0.13 meV per atom in nine of ten, but about one magnetic run in fifty ended in another state."}, "notes": ["A learned potential took the relaxation's first steps, and DFT finished it. No distortion of lower symmetry was looked for, except any that an order of spins or orbitals brings, so the crystal may be unstable against one.", "The hull is built from a list of measured and predicted phases of these elements, in the same method. Most of those were relaxed by a learned potential and then loosely by DFT, which in a few left the potential's cell as it was.", "In our tests the cohesive energies of 22 transition metals missed by 0.4 eV per atom on average, and a compound carries its elements' errors in proportion.", "The states at the Fermi level are averaged over about 0.1 eV.", "The formation energy is relative to hcp Y (ferromagnetic in r²SCAN, unlike the real metal; the moments lower that metal by about 40 meV per Y atom), hcp Sc (ferromagnetic in r²SCAN, unlike the real metal; the moments lower that metal by about 40 meV per Sc atom) and tetragonal In.", "r²SCAN can give a metal moments that are too large, or that the real one lacks, and can choose the wrong order."], "caution": "Some of these results are doubtful; see the notes after them.", "structure": {"cell": {"a": 4.811, "c": 4.688}, "sites": [["Y", "2e", 0, 0.5, 0.5], ["Sc", "1a", 0, 0, 0], ["In", "1c", 0.5, 0.5, 0]], "relaxed_in": "r²SCAN", "before_relaxation": {"source": "a calculated one from the Alexandria database", "space_group": "P4/mmm", "cell": {"a": 4.779, "c": 4.71}, "sites": [["Y", "2e", 0, 0.5, 0.5], ["Sc", "1a", 0, 0, 0], ["In", "1c", 0.5, 0.5, 0]]}}, "values": {"formation_energy_eV_per_atom": -0.333, "energy_above_hull_meV_per_atom": 42, "cohesive_energy_eV_per_atom": 4.0, "band_gap_eV": 0.0, "states_at_fermi_level_per_eV_per_atom": 0.78, "unenhanced_sommerfeld_coefficient_mJ_per_K2_per_mol_of_atoms": 1.83, "density_g_per_cm3": 5.17, "volume_Å3_per_atom": 27.13, "magnetic_order": "ferromagnetic", "kind_of_order_is_decided_in_this_method": false, "net_moment_μB_per_formula_unit": 1.81, "dimensions_of_bonding": 3, "is_polar": false, "nearest_neighbours_Å": {"Y–In": 3.36, "Y–Sc": 3.36}, "neighbours": {"Y": "4 Sc at 3.36 Å, 4 In at 3.36 Å and 4 Y at 3.40 Å [cuboctahedron]", "Sc": "8 Y at 3.36 Å and 4 In at 3.40 Å [cuboctahedron]", "In": "8 Y at 3.36 Å and 4 Sc at 3.40 Å [cuboctahedron]"}, "lowest_mixture_of_other_formulas": [{"formula": "Y2In", "space_group": "P6_3/mmc", "share_of_atoms": 0.5, "formation_energy_eV_per_atom": -0.495, "structure_is_from": "the Materials Project"}, {"formula": "Sc3In", "space_group": "P6_3/mmc", "share_of_atoms": 0.333, "formation_energy_eV_per_atom": -0.382, "structure_is_from": "the Materials Project"}, {"formula": "Y", "share_of_atoms": 0.167}], "energy_above_that_mixture_meV_per_atom": 42}, "notes_on_the_results": {"notes": ["Another structure of this formula, one from Alexandria in space group P2_1/m, lies 2 meV per atom above the crystal, which counts as a tie, and its volume is about 3% larger.", "The magnetic order is undecided, since the lowest states are too close to rank with confidence."]}, "run_times": {"relaxation_and_ground_state": ["The learned potential PET-MAD, first guess at the structure, which DFT may not use (4 atoms): 12 s on 4 vCPUs (AMD EPYC).", "r²SCAN single point, 10 runs: from 4 s (4 atoms, 384 k-points, light settings) to 36 s (8 atoms, 192 k-points, spin-polarised, light settings) on 4 vCPUs (AMD EPYC), summing to 2.1 min.", "r²SCAN single point, 3 runs (spin-polarised): from 13 s (8 atoms, 192 k-points, light settings) to 23 s (8 atoms, 968 k-points) on 16 vCPUs (AMD EPYC), summing to 54 s.", "r²SCAN relaxation (4 atoms, 360 k-points, spin-polarised, 5 steps): 20 s on 4 vCPUs (AMD EPYC).", "r²SCAN relaxation (4 atoms, 1,936 k-points, spin-polarised, 4 steps): 14 s on 16 vCPUs (AMD EPYC).", "r²SCAN single point with band energies (4 atoms, 1,936 k-points, bands at 207 k-points, spin-polarised): 13 s on 16 vCPUs (AMD EPYC).", "Together these used 32 vCPU-minutes."]}}